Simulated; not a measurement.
{"formula": "Sr4V3O10", "space_group": "Immm", "property": "shifts of the vibrations at Γ with pressure", "method": {"name": "harmonic modes at Γ, from force constants by displacements in r²SCAN+U, in cells with 2% less and more volume, with the shape and atoms relaxed, in the same magnetic order", "program": "The DFT code, with our own scripts for the modes and their slopes", "known_error": "In our only test on a metal, Sb, the slope was nearly twice the measured one, while in 14 insulators without moments, half of 62 measured slopes, all under 10 cm⁻¹ per GPa, were met within 0.4."}, "notes": ["A Grüneisen parameter is −d ln ν/d ln V, and a slope is that times the frequency over the bulk modulus, both at zero pressure and 0 K.", "In our tests, two codes' Grüneisen parameters differed by up to 0.15 for lines above 170 cm⁻¹, and mostly by up to 0.4 for those from 90 to 150, and none under 90 was compared. For a line near 90 cm⁻¹ that pressure softens fast, they were −5.9 and −4.4.", "The magnetic order lowers the symmetry, and so splits some lines. Their means are given.", "The k-points can move a metal's low modes far: in our tests a denser mesh raised one by half in one metal, and made a large imaginary one real in another.", "Wavevectors q are in the reciprocal axes of the conventional cell.", "The remaining notes are on the crystal's structure and ground state.", "r²SCAN+U can choose the wrong magnetic order, or give one to a crystal that really has none.", "A U can give moments to a compound with one d electron that really has none, as it does the metal SrVO₃, and VO₂, whose ions really pair.", "With a U, an order of the d orbitals can distort a crystal far more than it really does."], "caution": "Some of these results are doubtful; see the notes after them.", "values": {"highest_mode_slope_cm-1_per_GPa": 3.6, "highest_mode_gruneisen_parameter": 0.9, "least_gruneisen_parameter_of_modes_from_50_cm-1": 0.67, "modes": [{"frequency_cm-1": 70, "symmetry": "B2g", "allowed_in": "Raman", "gruneisen_parameter": 1.8, "slope_cm-1_per_GPa": 0.8, "kinetic_energy_and_motion": "Sr 63%, V 24%"}, {"frequency_cm-1": 71, "symmetry": "B3g", "allowed_in": "Raman", "gruneisen_parameter": 2.9, "slope_cm-1_per_GPa": 1.3, "kinetic_energy_and_motion": "Sr 61%, V 28%"}, {"frequency_cm-1": 90, "symmetry": "B3u", "allowed_in": "infrared", "gruneisen_parameter": 2.5, "slope_cm-1_per_GPa": 1.4, "kinetic_energy_and_motion": "Sr 75%, V 19%"}, {"frequency_cm-1": 91, "symmetry": "B2u", "allowed_in": "infrared", "gruneisen_parameter": 2.7, "slope_cm-1_per_GPa": 1.6, "kinetic_energy_and_motion": "Sr 74%, V 17%"}, {"frequency_cm-1": 114, "symmetry": "B2g", "allowed_in": "Raman", "gruneisen_parameter": 2.5, "slope_cm-1_per_GPa": 1.8, "kinetic_energy_and_motion": "Sr 98%"}, {"frequency_cm-1": 117, "symmetry": "B3g", "allowed_in": "Raman", "gruneisen_parameter": 2.5, "slope_cm-1_per_GPa": 1.9, "kinetic_energy_and_motion": "Sr 99%"}, {"frequency_cm-1": 139, "symmetry": "Ag", "allowed_in": "Raman", "gruneisen_parameter": 2.5, "slope_cm-1_per_GPa": 2.2, "kinetic_energy_and_motion": "Sr 81%"}, {"frequency_cm-1": 145, "symmetry": "B1u", "allowed_in": "infrared", "gruneisen_parameter": 1.9, "slope_cm-1_per_GPa": 1.7, "kinetic_energy_and_motion": "Sr 92%"}, {"frequency_cm-1": 152, "symmetry": "B2u", "allowed_in": "infrared", "gruneisen_parameter": 4.8, "slope_cm-1_per_GPa": 4.7, "kinetic_energy_and_motion": "O 37%, Sr 35%, V 28%"}, {"frequency_cm-1": 153, "symmetry": "B3u", "allowed_in": "infrared", "gruneisen_parameter": 3.4, "slope_cm-1_per_GPa": 3.3, "kinetic_energy_and_motion": "Sr 38%, V 37%, O 25%"}, {"frequency_cm-1": 177, "symmetry": "B3g", "allowed_in": "Raman", "gruneisen_parameter": 2.49, "slope_cm-1_per_GPa": 2.8, "kinetic_energy_and_motion": "O 42%, Sr 34%, V 23%"}, {"frequency_cm-1": 177, "symmetry": "B3u", "allowed_in": "infrared", "gruneisen_parameter": 4.05, "slope_cm-1_per_GPa": 4.6, "kinetic_energy_and_motion": "V 45%, Sr 30%, O 25%"}, {"frequency_cm-1": 178, "symmetry": "B2g", "allowed_in": "Raman", "gruneisen_parameter": 2.35, "slope_cm-1_per_GPa": 2.7, "kinetic_energy_and_motion": "O 40%, Sr 35%, V 25%"}, {"frequency_cm-1": 179, "symmetry": "B2u", "allowed_in": "infrared", "gruneisen_parameter": 2.19, "slope_cm-1_per_GPa": 2.5, "kinetic_energy_and_motion": "V 47%, Sr 34%, O 19%"}, {"frequency_cm-1": 184, "symmetry": "Ag", "allowed_in": "Raman", "gruneisen_parameter": 2.61, "slope_cm-1_per_GPa": 3.1, "kinetic_energy_and_motion": "Sr 92%"}, {"frequency_cm-1": 185, "symmetry": "B1u", "allowed_in": "infrared", "gruneisen_parameter": 2.63, "slope_cm-1_per_GPa": 3.1, "kinetic_energy_and_motion": "Sr 45%, V 27%, O 27%"}, {"frequency_cm-1": 200, "symmetry": "B3u", "allowed_in": "infrared", "gruneisen_parameter": 9.06, "slope_cm-1_per_GPa": 11.6, "kinetic_energy_and_motion": "O 83%; stretches V–O"}, {"frequency_cm-1": 206, "symmetry": "B3g", "allowed_in": "Raman", "gruneisen_parameter": 6.07, "slope_cm-1_per_GPa": 8.0, "kinetic_energy_and_motion": "O 57%, V 37%; stretches V–O"}, {"frequency_cm-1": 211, "symmetry": "B2u", "allowed_in": "infrared", "gruneisen_parameter": 4.29, "slope_cm-1_per_GPa": 5.8, "kinetic_energy_and_motion": "O 80%, V 17%"}, {"frequency_cm-1": 216, "symmetry": "Ag", "allowed_in": "Raman", "gruneisen_parameter": 1.62, "slope_cm-1_per_GPa": 2.2, "kinetic_energy_and_motion": "V 48%, O 27%, Sr 26%"}, {"frequency_cm-1": 229, "symmetry": "B3u", "allowed_in": "infrared", "gruneisen_parameter": 3.1, "slope_cm-1_per_GPa": 4.5, "kinetic_energy_and_motion": "O 62%, V 35%"}, {"frequency_cm-1": 232, "symmetry": "B2g", "allowed_in": "Raman", "gruneisen_parameter": 3.49, "slope_cm-1_per_GPa": 5.2, "kinetic_energy_and_motion": "O 65%, V 31%"}, {"frequency_cm-1": 260, "symmetry": "B1u", "allowed_in": "infrared", "gruneisen_parameter": 2.38, "slope_cm-1_per_GPa": 4.0, "kinetic_energy_and_motion": "V 51%, O 40%"}, {"frequency_cm-1": 269, "symmetry": "B2u", "allowed_in": "infrared", "gruneisen_parameter": 5.31, "slope_cm-1_per_GPa": 9.1, "kinetic_energy_and_motion": "O 64%, V 35%; stretches V–O"}, {"frequency_cm-1": 313, "symmetry": "B3g", "allowed_in": "Raman", "gruneisen_parameter": 1.16, "slope_cm-1_per_GPa": 2.3, "kinetic_energy_and_motion": "O 97%"}, {"frequency_cm-1": 318, "symmetry": "B2u", "allowed_in": "infrared", "gruneisen_parameter": 2.35, "slope_cm-1_per_GPa": 4.8, "kinetic_energy_and_motion": "O 82%, V 18%"}, {"frequency_cm-1": 319, "symmetry": "B3u", "allowed_in": "infrared", "gruneisen_parameter": 1.21, "slope_cm-1_per_GPa": 2.5, "kinetic_energy_and_motion": "O 93%"}, {"frequency_cm-1": 319, "symmetry": "B1u", "allowed_in": "infrared", "gruneisen_parameter": 0.89, "slope_cm-1_per_GPa": 1.8, "kinetic_energy_and_motion": "O 99%"}, {"frequency_cm-1": 320, "symmetry": "B2g", "allowed_in": "Raman", "gruneisen_parameter": 0.94, "slope_cm-1_per_GPa": 1.9, "kinetic_energy_and_motion": "O 98%"}, {"frequency_cm-1": 335, "symmetry": "Ag", "allowed_in": "Raman", "gruneisen_parameter": 0.67, "slope_cm-1_per_GPa": 1.4, "kinetic_energy_and_motion": "O 100%"}, {"frequency_cm-1": 335, "symmetry": "B3g", "allowed_in": "Raman", "gruneisen_parameter": 1.42, "slope_cm-1_per_GPa": 3.0, "kinetic_energy_and_motion": "O 91%"}, {"frequency_cm-1": 336, "symmetry": "B1u", "allowed_in": "infrared", "gruneisen_parameter": 1.06, "slope_cm-1_per_GPa": 2.3, "kinetic_energy_and_motion": "O 84%, V 16%"}, {"frequency_cm-1": 347, "symmetry": "B2u", "allowed_in": "infrared", "gruneisen_parameter": 1.46, "slope_cm-1_per_GPa": 3.2, "kinetic_energy_and_motion": "O 85%"}, {"frequency_cm-1": 348, "symmetry": "B1u", "allowed_in": "infrared", "gruneisen_parameter": 1.28, "slope_cm-1_per_GPa": 2.9, "kinetic_energy_and_motion": "O 67%, V 33%; stretches V–O"}, {"frequency_cm-1": 350, "symmetry": "B3u", "allowed_in": "infrared", "gruneisen_parameter": 1.74, "slope_cm-1_per_GPa": 3.9, "kinetic_energy_and_motion": "O 82%, V 18%"}, {"frequency_cm-1": 352, "symmetry": "B2g", "allowed_in": "Raman", "gruneisen_parameter": 1.62, "slope_cm-1_per_GPa": 3.6, "kinetic_energy_and_motion": "O 83%, V 16%"}, {"frequency_cm-1": 466, "symmetry": "B1u", "allowed_in": "infrared", "gruneisen_parameter": 1.28, "slope_cm-1_per_GPa": 3.8, "kinetic_energy_and_motion": "O 80%, V 19%; stretches V–O"}, {"frequency_cm-1": 488, "symmetry": "Ag", "allowed_in": "Raman", "gruneisen_parameter": 0.9, "slope_cm-1_per_GPa": 2.8, "kinetic_energy_and_motion": "O 81%, V 18%"}, {"frequency_cm-1": 513, "symmetry": "B1u", "allowed_in": "infrared", "gruneisen_parameter": 0.85, "slope_cm-1_per_GPa": 2.8, "kinetic_energy_and_motion": "O 78%, V 22%"}, {"frequency_cm-1": 519, "symmetry": "B3u", "allowed_in": "infrared", "gruneisen_parameter": 2.2, "slope_cm-1_per_GPa": 7.3, "kinetic_energy_and_motion": "O 100%; stretches V–O"}, {"frequency_cm-1": 524, "symmetry": "B2u", "allowed_in": "infrared", "gruneisen_parameter": 2.04, "slope_cm-1_per_GPa": 6.8, "kinetic_energy_and_motion": "O 99%; stretches V–O"}, {"frequency_cm-1": 531, "symmetry": "B3g", "allowed_in": "Raman", "gruneisen_parameter": 1.73, "slope_cm-1_per_GPa": 5.9, "kinetic_energy_and_motion": "O 100%; stretches V–O"}, {"frequency_cm-1": 542, "symmetry": "B2u", "allowed_in": "infrared", "gruneisen_parameter": 1.98, "slope_cm-1_per_GPa": 6.9, "kinetic_energy_and_motion": "O 100%; stretches V–O"}, {"frequency_cm-1": 552, "symmetry": "B2g", "allowed_in": "Raman", "gruneisen_parameter": 1.89, "slope_cm-1_per_GPa": 6.7, "kinetic_energy_and_motion": "O 100%; stretches V–O"}, {"frequency_cm-1": 556, "symmetry": "B3u", "allowed_in": "infrared", "gruneisen_parameter": 1.86, "slope_cm-1_per_GPa": 6.6, "kinetic_energy_and_motion": "O 100%; stretches V–O"}, {"frequency_cm-1": 581, "symmetry": "Ag", "allowed_in": "Raman", "gruneisen_parameter": 2.58, "slope_cm-1_per_GPa": 9.6, "kinetic_energy_and_motion": "O 94%; stretches V–O"}, {"frequency_cm-1": 605, "symmetry": "B1u", "allowed_in": "infrared", "gruneisen_parameter": 1.37, "slope_cm-1_per_GPa": 5.3, "kinetic_energy_and_motion": "O 95%; stretches V–O"}, {"frequency_cm-1": 617, "symmetry": "Ag", "allowed_in": "Raman", "gruneisen_parameter": 0.9, "slope_cm-1_per_GPa": 3.6, "kinetic_energy_and_motion": "O 81%, V 18%; stretches V–O"}], "bulk_modulus_GPa": 156, "percent_change_of_axes_for_1_percent_of_volume": {"a": 0.32, "b": 0.35, "c": 0.34}}, "structure": {"cell": {"a": 3.845, "b": 3.898, "c": 27.657}, "sites": [["Sr", "4i", 0, 0, 0.2988], ["Sr", "4i", 0, 0, 0.4307], ["V", "2a", 0, 0, 0], ["V", "4i", 0, 0, 0.1389], ["O", "2b", 0, 0.5, 0.5], ["O", "2d", 0.5, 0, 0.5], ["O", "4i", 0, 0, 0.0718], ["O", "4i", 0, 0, 0.2078], ["O", "4j", 0.5, 0, 0.1389], ["O", "4j", 0.5, 0, 0.3609]], "relaxed_in": "r²SCAN+U (U = 1 eV on V)", "starting_structure": "a calculated one from the Materials Project"}, "ground_state": {"method": "r²SCAN+U", "program": "dft", "energy_above_hull_meV_per_atom": 10, "magnetic_order": "antiferromagnetic", "kind_of_order_is_decided_in_this_method": false}, "notes_on_the_results": {"notes": ["In frozen waves, with the same functional and other k-points, the mode nearest to the one at 581 cm⁻¹ lies at 606, so that frequency is doubtful.", "If it's really a metal, free electrons largely hide the infrared lines.", "In at least one of the cells the forces are far from proportional to the displacements, so these figures are rough.", "Its harmonic spectrum, by frozen waves, has a mode of 498i cm⁻¹ at q = (1/2, 1/2, 0), so the crystal may distort at 0 K, and all of this is for the undistorted structure. r²SCAN can invent an imaginary mode in a magnetic metal: in our test it gave a stable ferromagnet (hcp Co) a large one, in two programs.", "The remaining notes are on the crystal's structure and ground state.", "The crystal's structure is within 0.1 Å of space group I4/mmm.", "The crystal's relaxation began in space group I4/mmm with 17 atoms in the primitive cell, and didn't keep that symmetry.", "The magnetic order is undecided, since the states that were compared may fill their orbitals differently.", "The crystal comes out as a metal with its U, which suits insulators: a U favours moments, and an order of charges or orbitals that would open a gap can be missed."]}, "run_times": {"this_property": ["r²SCAN+U relaxation in a fixed cell, 9 runs (34 atoms, 225 k-points, spin-polarised): from 2.5 min (4 steps) to 14 min (10 steps) on 16 vCPUs (AMD EPYC), summing to 44 min.", "r²SCAN+U finite-difference Γ-point phonons with their ground state, 3 runs (34 atoms, 225 k-points, spin-polarised): 2.6 to 6.2 h each on 32 vCPUs (AMD EPYC), summing to 12 h.", "Together these used 381 vCPU-hours."]}}